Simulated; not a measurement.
{"formula": "Ba6AgAu5", "space_group": "Immm", "property": "orbital make-up of the electronic states", "method": {"name": "r²SCAN, with Löwdin's projections of the states", "program": "our DFT code", "known_error": "In our tests on 61 crystals, our DFT code and VASP agreed within 0.05 eV on a centre and 1 point on a share nine times in ten, but another choice of orbitals often changes a share by 10 to 60% of itself, and typically moves a centre by 0.1 eV, or by 0.3 for an early metal's d and 0.7 for a metal's p."}, "notes": ["Our DFT code projects the states on free atoms' orbitals, made orthogonal by Löwdin's method, and our own script averages over energy, so counts and shares are approximate.", "A shell's centre is the mean energy of the middle 80% of its filled states, over all its element's atoms, and its marks are the means around their 10% and 90% points. Its count includes its share of the bonds, so a formally empty shell has one too.", "Energies are from the Fermi level, and states are counted down to −12 eV, or −17 for Ba 5p. A shell may have gaps between its marks, so its centre is a mean and needn't be a level. Weight in a distant band can pull a mark far out, and the centre too.", "Densities of states are of both spins, and are converged to about 5%, except beside narrow peaks and in dips. Those at the Fermi level are averaged over about 0.1 eV, so beside a steep edge they take in its tail.", "The rest of the states lies in shells that aren't named, such as most elements' outer s, or in no orbital, as between the atoms. Most metals' empty p shells aren't projected on, so their neighbours' counts and shares take in part of that weight.", "The empty d shell of Ba is projected on for the shares, and not for the counts.", "The d shell of Ba is wide enough to take in part of the neighbours' states, so its weight at the Fermi level can be too high.", "These states are calculated without spin–orbit coupling, which would split Au 5d and Ba 5p."], "values": {"filled_shells": {"Ba 5p": {"electrons_per_atom": 6.0, "centre_eV": -14.35, "lower_mark_eV": -14.7, "upper_mark_eV": -14.0}, "Ag 4d": {"electrons_per_atom": 9.9, "centre_eV": -5.01, "lower_mark_eV": -5.1, "upper_mark_eV": -4.7}, "Au 5d": {"electrons_per_atom": 9.9, "centre_eV": -4.55, "lower_mark_eV": -4.9, "upper_mark_eV": -4.2}}, "states_at_the_fermi_level_per_eV_per_atom": 0.87, "mean_states_per_eV_per_atom_in_ranges_from_the_fermi_level": {"−1.5 to 0 eV": 0.33, "−0.3 to 0 eV": 0.74, "0 to 0.3 eV": 0.91, "0 to 1.5 eV": 0.91}, "shares_at_the_fermi_level_percent": {"Ba 5d": 65, "Au 5d": 3, "the rest": 32}, "states_at_the_fermi_level_per_eV_per_atom_of_its_element": {"Ba 5d": 1.13, "Ag 4d": 0.036, "Au 5d": 0.058}}, "structure": {"cell": {"a": 5.643, "b": 8.025, "c": 16.986}, "sites": [["Ba", "4g", 0, 0.2559, 0], ["Ba", "8l", 0, 0.2472, 0.3311], ["Ag", "2b", 0, 0.5, 0.5], ["Au", "2c", 0.5, 0.5, 0], ["Au", "4i", 0, 0, 0.1624], ["Au", "4j", 0.5, 0, 0.3327]], "relaxed_in": "r²SCAN", "starting_structure": "a calculated one from the Alexandria database"}, "ground_state": {"method": "r²SCAN", "program": "our DFT code", "energy_above_hull_meV_per_atom": 30, "magnetic_order": "none"}, "notes_on_the_results": {"notes": ["Within 1.5 eV of the Fermi level the density of states, per eV and atom and averaged over about 0.1 eV, is highest (1.68) at +1.40 eV. Within 1.5 eV of the Fermi level it is lowest (0.023) at the lower end of that range."]}, "run_times": {"this_property": ["Our DFT code, r²SCAN single point with density of states, 2 runs (12 atoms, 7×7×7 k-mesh, 12×12×12 k-mesh for the density of states): 58 to 61 s each on 16 vCPUs (AMD EPYC).", "Of these, the runs added for the analysis of the shells (methods run: r²SCAN) used 15 vCPU-minutes.", "Of these, the runs added for the analysis of the Fermi level (methods run: r²SCAN) used 16 vCPU-minutes.", "A calculation may also rest on runs that weren't added for it."]}}